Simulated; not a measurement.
{"formula": "C16H18OS", "space_group": "P-1", "property": "spin–orbit splittings at the band edges", "method": {"name": "r²SCAN with spin–orbit coupling", "program": "dft", "known_error": "In our tests on 11 semiconductors with no atom heavier than tellurium, r²SCAN's split-off energies were typically 5% under the measured ones (in Carrier and Wei, arXiv:cond-mat/0403409), while its gaps are usually too narrow, and its spin splittings have had only one test against measurement (Sakano et al., arXiv:1205.3005)."}, "notes": ["The bands, and so the gap, were made self-consistent with spin–orbit coupling, with no atom moved.", "The crystal has an inversion, which with time reversal keeps every level twofold, so no band's spins are split.", "Coordinates of k are in the reciprocal axes of the conventional cell.", "The remaining notes are on the crystal's structure and ground state.", "In a crystal of molecules, the gap in r²SCAN+rVV10 was typically 35 to 45% narrower than by G₀W₀ in our tests."], "values": {"r²SCAN_gap_without_the_coupling_eV": 3.95, "r²SCAN_gap_with_the_coupling_eV": 3.95, "valence_top_at": "near k = (0.49, 0.51, 0.48)", "conduction_bottom_at": "near k = (0.5, 0.46, 0)", "valence_spin_splitting_meV": 0, "valence_spin_splitting_coefficient_α_eV_Å": 0, "conduction_spin_splitting_meV": 0, "conduction_spin_splitting_coefficient_α_eV_Å": 0}, "structure": {"cell": {"a": 5.56, "b": 9.981, "c": 11.655, "alpha": 82.49, "beta": 86.16, "gamma": 77.99}, "sites": [["C", "2i", 0.0003, 0.2309, 0.042], ["C", "2i", 0.0383, 0.1564, 0.7058], ["C", "2i", 0.0604, 0.2904, 0.5085], ["C", "2i", 0.0539, 0.9397, 0.2159], ["C", "2i", 0.0414, 0.8126, 0.4072], ["C", "2i", 0.1109, 0.3443, 0.0829], ["C", "2i", 0.2268, 0.2639, 0.1971], ["C", "2i", 0.2309, 0.0074, 0.247], ["C", "2i", 0.2189, 0.8801, 0.4388], ["C", "2i", 0.2507, 0.1299, 0.0364], ["C", "2i", 0.3302, 0.1152, 0.1648], ["C", "2i", 0.3206, 0.3507, 0.9939], ["C", "2i", 0.3134, 0.9749, 0.3598], ["C", "2i", 0.403, 0.223, 0.966], ["C", "2i", 0.4094, 0.3314, 0.246], ["C", "2i", 0.4527, 0.4484, 0.6781], ["H", "2i", -0.014, 0.4411, 0.0959], ["H", "2i", 0.0598, 0.3844, 0.5473], ["H", "2i", 0.0135, 0.0388, 0.8709], ["H", "2i", 0.0468, 0.6819, 0.5691], ["H", "2i", 0.0789, 0.737, 0.0429], ["H", "2i", 0.0768, 0.261, 0.2626], ["H", "2i", 0.1341, 0.805, 0.8954], ["H", "2i", 0.1746, 0.2079, 0.7335], ["H", "2i", 0.2515, 0.2493, 0.482], ["H", "2i", 0.2565, 0.0313, 0.0047], ["H", "2i", 0.282, 0.8576, 0.5267], ["H", "2i", 0.2851, 0.4616, 0.7331], ["H", "2i", 0.3995, 0.4404, 0.9652], ["H", "2i", 0.4538, 0.0249, 0.3856], ["H", "2i", 0.4214, 0.515, 0.5965], ["H", "2i", 0.5308, 0.0926, 0.1689], ["H", "2i", 0.4389, 0.8115, 0.09], ["H", "2i", 0.51, 0.3409, 0.6623], ["O", "2i", 0.3917, 0.7278, 0.7181], ["S", "2i", 0.2987, 0.5114, 0.2506]], "relaxed_in": "r²SCAN+rVV10", "starting_structure": "a measured one from the Crystallography Open Database"}, "ground_state": {"method": "r²SCAN+rVV10", "program": "dft", "energy_above_hull_meV_per_atom": 151, "magnetic_order": "none"}, "notes_on_the_results": {"notes": ["Without the coupling, neither edge is a threefold level that lies clear of the other bands, so no split-off energy is given.", "The remaining notes are on the crystal's structure and ground state.", "Its volume ends 9% smaller than in the measured structure from which it began. The calculation leaves out thermal and zero-point expansion."]}, "run_times": {"this_property": ["r²SCAN single point, 2 runs (72 atoms): 9 s (16 k-points) and 33 s (72 k-points) on 16 vCPUs (Intel Xeon).", "r²SCAN single point with band energies, 2 runs (72 atoms, 16 k-points): 21 s (bands at 30 k-points) and 59 s (bands at 81 k-points) on 16 vCPUs (Intel Xeon).", "r²SCAN+SOC single point with band energies (72 atoms, 16 k-points, with a search for the band edges over many further k-points): 23 s on 16 vCPUs (AMD EPYC).", "Together these used 39 vCPU-minutes."]}}